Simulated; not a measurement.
{"material": "amorphous Mg₀.₇Al₀.₃O₁.₁₅ on monolayer MoS₂", "family": "amorphous insulators on monolayer channels", "design": {"channel": "MoS2", "host": "Mg", "guest": "Al", "share": 0.3, "nitrogen": 0}, "what": "one periodic stack of amorphous Mg₀.₇Al₀.₃O₁.₁₅ and monolayer MoS₂, with two interfaces", "formula": "Al20Mg46Mo12H8O80S24", "method": "A stack is periodic, with one perfect trigonal prismatic sheet of 12 formula units between the two faces of a film of the insulator. The film was melted and quenched alone by the learned potential PET-MAD, with every mass set to 25 u, and four hydrogens on each face, which extra anions balance (two H₂O in an oxide). Restraints kept it within 21 Å, the anions apart, and each hydrogen on an anion near its face. That potential, with D3's dispersion, laid the sheet on the film and set the stack's height. Then r²SCAN+rVV10 relaxed its atoms for up to about eight steps at Γ, and r²SCAN at one other k-point lined up the sheet and the film's middle by the potentials at their atoms. The insulator's edges are medians over 6 cells of the glass alone, which PET-MAD quenched and r²SCAN relaxed. They are from PBE0 with 1/ε∞ of exact exchange, in one snapshot of PET-MAD's zero-point and 300 K vibrations. The sheet is cut from the 2H crystal, as r²SCAN+rVV10 relaxes that. Its edges are the free sheet's in HSE06, each moved as spin–orbit coupling moves r²SCAN's. The code is our DFT code, but for the crystal, the spin–orbit shifts and the glass's ε∞, which are VASP's.", "check_against_measurements": {"summary": "This method failed its check, against 20 barriers for holes by photoemission on MoS₂ and WS₂ of one or more layers. A change of insulator was 1.31 eV off (root mean square), where 0.5 was allowed and predicting no change gives 1.28. The values were 1.0 eV off, and the worst, one each of TiO₂ and ZnO, 2.5 eV. Three changes of channel on silica were 0.95 eV off, against 0.57. Six conduction edges by internal photoemission were from 0.4 eV too low to 1.4 eV too high. These figures are from before hydrogen was tethered to the anions in the melt. The channel's gap, which the barrier for electrons subtracts, is unchecked, as are the density, the permittivity and the bonds.", "properties": {}}, "caveats": ["The barriers rest on the dipoles of the film's faces, which the potential and the assumed amount of hydrogen set, and the standard errors leave that out. The potential feels no long-range field, and nothing keeps a film unpolarised. So a stack's barriers are for the film's middle, between faces whose own can differ by 2 eV. An insulator that is grown on a sheet may meet it quite differently, and its screening of the sheet's gap isn't included.", "A stack has a gap if r²SCAN gives it over 0.3 eV at its one k-point. The others are averaged in, and the mean is unsound if they are the majority.", "By our own rule, a cell is partly crystallised if its cations' strongest Bragg peak is over half a perfect crystal's. Glassy ones have 0.15 to 0.4 of it, and some lie between.", "The hybrid's gaps of these glasses can miss those of real films by about 2 eV either way. Silica's is 9.9 eV against a measured 8.9 (Afanas'ev and Stesmans, 2000).", "The quick quench leaves defects in some films, such as molecules of water, or silicon with under four anions."], "this_stack": {"electron_barrier_ev": 3.406, "hole_barrier_ev": 0.653, "r2scan_gap_at_one_k_point_ev": 0.757}, "mean_of_all_stacks": {"electron_barrier_ev": 3.014, "hole_barrier_ev": 1.044, "percent_with_a_gap": 100.0}, "partly_crystallised": false, "strongest_bragg_peak_of_the_cations": 0.202, "closest_pair_across_without_hydrogen": {"atoms": "S–O", "angstrom": 2.99}, "hydrogens_on_no_anion": 0, "oxygens_with_two_or_more_hydrogens": 0, "quench_ps": 15.3, "structure_from_learned_potential": {"lattice_angstrom": [[11.0, 0.0, 0.0], [-5.5, 9.526, 0.0], [0.0, 0.0, 25.596]], "sites_fractional": [["Mo", 0.1687, 0.6486, 0.0643], ["S", 0.8346, 0.3154, 0.0034], ["S", 0.836, 0.3147, 0.1255], ["Mo", 0.3348, 0.9818, 0.0639], ["S", 0.001, 0.6478, 0.005], ["S", 0.0013, 0.6487, 0.1249], ["Mo", 0.1672, 0.1468, 0.062], ["S", 0.835, 0.8151, 0.0029], ["S", 0.835, 0.8156, 0.1242], ["Mo", 0.3346, 0.4817, 0.0629], ["S", 0.0006, 0.1488, 0.0022], ["S", 0.004, 0.15, 0.1237], ["Mo", 0.5017, 0.8156, 0.0647], ["S", 0.1677, 0.4829, 0.0026], ["S", 0.1671, 0.4813, 0.1239], ["Mo", 0.5043, 0.3152, 0.0622], ["S", 0.1688, 0.98, 0.0024], ["S", 0.1685, 0.984, 0.1241], ["Mo", 0.6683, 0.648, 0.0637], ["S", 0.336, 0.3155, 0.0017], ["S", 0.3356, 0.3113, 0.121], ["Mo", 0.835, 0.9827, 0.0635], ["S", 0.5025, 0.6503, 0.0032], ["S", 0.5011, 0.6469, 0.1247], ["Mo", 0.6692, 0.1485, 0.0642], ["S", 0.3356, 0.8152, 0.0037], ["S", 0.3344, 0.816, 0.1256], ["Mo", 0.8346, 0.4805, 0.0648], ["S", 0.5028, 0.147, 0.0026], ["S", 0.502, 0.1491, 0.1236], ["Mo", 0.0025, 0.816, 0.0641], ["S", 0.6722, 0.4837, 0.0031], ["S", 0.6674, 0.4814, 0.1245], ["Mo", 0.0013, 0.3152, 0.0635], ["S", 0.6669, 0.9813, 0.0035], ["S", 0.6694, 0.9825, 0.125], ["O", 0.9608, 0.5599, 0.4368], ["O", 0.7459, 0.5165, 0.4955], ["Mg", 0.4918, 0.5144, 0.3604], ["O", 0.2933, 0.106, 0.542], ["O", 0.9389, 0.4746, 0.6972], ["O", 0.6702, 0.208, 0.6879], ["Al", 0.2875, 0.9195, 0.6943], ["O", 0.1765, 0.6284, 0.303], ["O", 0.3677, 0.9114, 0.8446], ["Mg", 0.1509, 0.1514, 0.6826], ["O", 0.4745, 0.9643, 0.4736], ["Al", 0.1337, 0.6025, 0.4369], ["O", 0.6585, 0.0334, 0.8036], ["Mg", 0.0754, 0.9179, 0.266], ["O", 0.6531, 0.9656, 0.5621], ["Mg", 0.4726, 0.2325, 0.7204], ["Al", 0.0621, 0.0381, 0.7993], ["O", 0.7076, 0.9463, 0.6816], ["Mg", 0.5873, 0.7498, 0.4203], ["O", 0.5254, 0.5941, 0.6889], ["O", 0.4845, 0.4558, 0.5422], ["Mg", 0.2809, 0.7873, 0.2489], ["Mg", 0.8479, 0.6546, 0.4426], ["O", 0.7307, 0.3615, 0.8691], ["O", 0.5509, 0.2559, 0.4531], ["Mg", 0.2542, 0.4231, 0.4496], ["O", 0.466, 0.7665, 0.2513], ["O", 0.1464, 0.4705, 0.3957], ["O", 0.4231, 0.2238, 0.8217], ["O", 0.878, 0.3422, 0.7871], ["O", 0.1066, 0.533, 0.6085], ["Mg", 0.1126, 0.8632, 0.3902], ["O", 0.0968, 0.7631, 0.2375], ["O", 0.7338, 0.9341, 0.441], ["O", 0.6549, 0.3863, 0.7526], ["O", 0.1855, 0.5123, 0.7424], ["Mg", 0.6524, 0.1873, 0.3479], ["Mg", 0.5578, 0.4447, 0.4696], ["O", 0.0371, 0.6752, 0.7843], ["Mg", 0.5711, 0.9748, 0.7199], ["O", 0.0001, 0.2091, 0.7025], ["Mg", 0.2792, 0.7132, 0.6261], ["Mg", 0.3879, 0.7725, 0.5148], ["Mg", 0.7593, 0.2152, 0.8403], ["Mg", 0.6057, 0.6424, 0.8482], ["O", 0.2289, 0.7741, 0.4101], ["O", 0.4348, 0.6729, 0.3722], ["Al", 0.786, 0.3496, 0.7299], ["Mg", 0.8637, 0.0511, 0.292], ["O", 0.2269, 0.1151, 0.2837], ["O", 0.7766, 0.4513, 0.6099], ["O", 0.0018, 0.1521, 0.4253], ["O", 0.6704, 0.6232, 0.4032], ["O", 0.6996, 0.7215, 0.5791], ["O", 0.4763, 0.5158, 0.7939], ["Mg", 0.2884, 0.2714, 0.5593], ["O", 0.9574, 0.8549, 0.4286], ["O", 0.52, 0.2692, 0.2398], ["Mg", 0.5065, 0.9681, 0.6002], ["Mg", 0.787, 0.7279, 0.3365], ["O", 0.6194, 0.5773, 0.2943], ["Mg", 0.8875, 0.5305, 0.8306], ["O", 0.8324, 0.7279, 0.7001], ["O", 0.5116, 0.2536, 0.3386], ["O", 0.9857, 0.7573, 0.3282], ["O", 0.0312, 0.6268, 0.8845], ["Al", 0.7603, 0.1485, 0.5627], ["Mg", 0.4512, 0.5672, 0.2583], ["Mg", 0.6758, 0.0739, 0.4402], ["Mg", 0.9105, 0.7726, 0.7739], ["O", 0.3193, 0.2793, 0.7216], ["O", 0.3204, 0.8548, 0.5679], ["O", 0.8622, 0.471, 0.2809], ["O", 0.32, 0.4538, 0.317], ["Mg", 0.7024, 0.5354, 0.5663], ["O", 0.1618, 0.9687, 0.8294], ["Mg", 0.9669, 0.5859, 0.6305], ["O", 0.921, 0.006, 0.5235], ["Al", 0.5195, 0.6288, 0.5542], ["Mg", 0.7987, 0.378, 0.4611], ["O", 0.7951, 0.2564, 0.3996], ["O", 0.0004, 0.7826, 0.6068], ["Al", 0.4244, 0.2227, 0.4033], ["Al", 0.4948, 0.8722, 0.8209], ["O", 0.202, 0.9923, 0.6579], ["Al", 0.2667, 0.5679, 0.344], ["O", 0.8834, 0.9252, 0.8171], ["Mg", 0.4592, 0.1158, 0.514], ["Al", 0.0884, 0.6004, 0.7335], ["Mg", 0.9104, 0.8799, 0.5764], ["O", 0.9274, 0.9582, 0.2431], ["O", 0.8306, 0.1124, 0.881], ["O", 0.4226, 0.9029, 0.6652], ["O", 0.1195, 0.2159, 0.8078], ["O", 0.8331, 0.9227, 0.3469], ["Mg", 0.3217, 0.3188, 0.7948], ["O", 0.2313, 0.5856, 0.488], ["Mg", 0.7171, 0.8817, 0.5142], ["Mg", 0.0549, 0.3626, 0.6495], ["O", 0.497, 0.3011, 0.6455], ["Mg", 0.6872, 0.7648, 0.6625], ["Mg", 0.1949, 0.2806, 0.279], ["Mg", 0.3997, 0.4053, 0.661], ["Mg", 0.1564, 0.7879, 0.8445], ["O", 0.7567, 0.6148, 0.8127], ["O", 0.0493, 0.9622, 0.7364], ["O", 0.2934, 0.4157, 0.2217], ["O", 0.3932, 0.9779, 0.277], ["Al", 0.0034, 0.8694, 0.6727], ["O", 0.84, 0.214, 0.5009], ["Al", 0.3868, 0.9361, 0.4132], ["O", 0.5376, 0.9951, 0.3739], ["Mg", 0.5403, 0.9394, 0.3011], ["O", 0.5658, 0.4891, 0.8951], ["Mg", 0.3984, 0.6025, 0.745], ["Mg", 0.5936, 0.4025, 0.8293], ["Mg", 0.649, 0.5613, 0.7392], ["O", 0.6092, 0.1719, 0.5748], ["O", 0.3049, 0.0407, 0.4006], ["Mg", 0.2049, 0.9368, 0.5835], ["Al", 0.6424, 0.2883, 0.6297], ["O", 0.7212, 0.1186, 0.2871], ["O", 0.9558, 0.9879, 0.6407], ["Al", 0.8692, 0.0807, 0.6617], ["O", 0.0075, 0.2514, 0.3026], ["Mg", 0.0459, 0.3175, 0.7668], ["Al", 0.7585, 0.964, 0.8381], ["Mg", 0.2005, 0.481, 0.5576], ["O", 0.5355, 0.7113, 0.4937], ["O", 0.156, 0.3097, 0.5119], ["Al", 0.9858, 0.1709, 0.4948], ["O", 0.5985, 0.8149, 0.8575], ["O", 0.3824, 0.0308, 0.7466], ["O", 0.2207, 0.33, 0.6215], ["Mg", 0.8814, 0.3064, 0.27], ["O", 0.1581, 0.7387, 0.6871], ["Al", 0.0192, 0.6406, 0.2891], ["O", 0.388, 0.6453, 0.5835], ["O", 0.882, 0.2024, 0.6127], ["O", 0.4523, 0.7927, 0.7613], ["Al", 0.3954, 0.1367, 0.2848], ["Mg", 0.9797, 0.2833, 0.3789], ["Al", 0.8938, 0.9678, 0.4119], ["Al", 0.3428, 0.0453, 0.8133], ["O", 0.3932, 0.3661, 0.4182], ["Mg", 0.6627, 0.431, 0.2793], ["H", 0.285, 0.3959, 0.1852], ["H", 0.9021, 0.9404, 0.2069], ["H", 0.5171, 0.2453, 0.2034], ["H", 0.5114, 0.8019, 0.2179], ["H", 0.7091, 0.3757, 0.9041], ["H", 0.0213, 0.6134, 0.9215], ["H", 0.4817, 0.4375, 0.9151], ["H", 0.911, 0.1389, 0.9027]]}, "structure_after_r2scan": {"lattice_angstrom": [[11.0, 0.0, 0.0], [-5.5, 9.526, 0.0], [0.0, 0.0, 25.596]], "sites_fractional": [["Mo", 0.1661, 0.6038, 0.0634], ["S", 0.8323, 0.2717, 0.0016], ["S", 0.8339, 0.27, 0.1242], ["Mo", 0.3321, 0.9379, 0.0621], ["S", 0.9986, 0.6029, 0.0039], ["S", 0.9991, 0.6043, 0.1247], ["Mo", 0.1658, 0.1032, 0.0604], ["S", 0.8331, 0.7705, 0.001], ["S", 0.8324, 0.771, 0.1235], ["Mo", 0.3329, 0.4382, 0.0615], ["S", 0.9981, 0.1041, 0.0002], ["S", 0.0015, 0.1051, 0.122], ["Mo", 0.4995, 0.7716, 0.063], ["S", 0.166, 0.4392, 0.0009], ["S", 0.1666, 0.4364, 0.1232], ["Mo", 0.5009, 0.2712, 0.0608], ["S", 0.1651, 0.9349, 0.0004], ["S", 0.1661, 0.9397, 0.1231], ["Mo", 0.6662, 0.6047, 0.0621], ["S", 0.3338, 0.2718, 0.9996], ["S", 0.333, 0.2685, 0.1202], ["Mo", 0.8326, 0.9374, 0.0619], ["S", 0.5005, 0.6069, 0.0013], ["S", 0.499, 0.6036, 0.1233], ["Mo", 0.6666, 0.1041, 0.0625], ["S", 0.3321, 0.7702, 0.0018], ["S", 0.3321, 0.7724, 0.1242], ["Mo", 0.8324, 0.4368, 0.0637], ["S", 0.5002, 0.103, 0.0006], ["S", 0.4996, 0.105, 0.1227], ["Mo", 0.9995, 0.7712, 0.0631], ["S", 0.6693, 0.4394, 0.0013], ["S", 0.6644, 0.4373, 0.1234], ["Mo", 0.9999, 0.2715, 0.0618], ["S", 0.6653, 0.9372, 0.0013], ["S", 0.6672, 0.9381, 0.1238], ["O", 0.9608, 0.5716, 0.4351], ["O", 0.7439, 0.525, 0.4951], ["Mg", 0.4908, 0.5269, 0.3592], ["O", 0.2908, 0.1176, 0.5415], ["O", 0.936, 0.4889, 0.6989], ["O", 0.6691, 0.2223, 0.6885], ["Al", 0.2868, 0.9321, 0.6967], ["O", 0.1727, 0.6356, 0.3012], ["O", 0.3691, 0.926, 0.8482], ["Mg", 0.1517, 0.1631, 0.6832], ["O", 0.4709, 0.9761, 0.4738], ["Al", 0.134, 0.615, 0.436], ["O", 0.6581, 0.0459, 0.8067], ["Mg", 0.0714, 0.9225, 0.2648], ["O", 0.6493, 0.9764, 0.5614], ["Mg", 0.4733, 0.2431, 0.7195], ["Al", 0.0609, 0.048, 0.8002], ["O", 0.7059, 0.9567, 0.683], ["Mg", 0.585, 0.7617, 0.4196], ["O", 0.5235, 0.6056, 0.6919], ["O", 0.4811, 0.4666, 0.5403], ["Mg", 0.2793, 0.7944, 0.2496], ["Mg", 0.848, 0.6661, 0.4438], ["O", 0.732, 0.3739, 0.8714], ["O", 0.5488, 0.2662, 0.4517], ["Mg", 0.2531, 0.4331, 0.4506], ["O", 0.4625, 0.7698, 0.2488], ["O", 0.15, 0.4836, 0.3953], ["O", 0.4199, 0.2367, 0.8283], ["O", 0.8776, 0.3559, 0.7883], ["O", 0.1062, 0.5438, 0.6103], ["Mg", 0.1117, 0.873, 0.3888], ["O", 0.0952, 0.7685, 0.234], ["O", 0.7334, 0.9448, 0.4406], ["O", 0.6516, 0.3959, 0.7548], ["O", 0.1842, 0.5243, 0.7449], ["Mg", 0.651, 0.194, 0.3481], ["Mg", 0.5569, 0.4559, 0.4685], ["O", 0.0371, 0.6876, 0.7854], ["Mg", 0.5693, 0.9812, 0.7224], ["O", 0.9984, 0.2196, 0.7036], ["Mg", 0.2789, 0.7249, 0.6276], ["Mg", 0.3888, 0.7879, 0.5161], ["Mg", 0.7618, 0.229, 0.8417], ["Mg", 0.6114, 0.6583, 0.8497], ["O", 0.229, 0.7847, 0.4077], ["O", 0.4398, 0.6927, 0.3671], ["Al", 0.784, 0.3618, 0.731], ["Mg", 0.8641, 0.0589, 0.2916], ["O", 0.2257, 0.119, 0.2817], ["O", 0.7774, 0.4639, 0.6094], ["O", 0.0021, 0.163, 0.4256], ["O", 0.6679, 0.6335, 0.4029], ["O", 0.6968, 0.7312, 0.5786], ["O", 0.4755, 0.526, 0.7982], ["Mg", 0.2871, 0.2832, 0.5602], ["O", 0.9571, 0.8646, 0.4272], ["O", 0.52, 0.2702, 0.238], ["Mg", 0.5072, 0.9816, 0.6026], ["Mg", 0.7868, 0.7364, 0.3373], ["O", 0.6197, 0.585, 0.2938], ["Mg", 0.8878, 0.5419, 0.8309], ["O", 0.8318, 0.7383, 0.7011], ["O", 0.5107, 0.2627, 0.3369], ["O", 0.9854, 0.7673, 0.3252], ["O", 0.0349, 0.6374, 0.8849], ["Al", 0.7586, 0.159, 0.5629], ["Mg", 0.4533, 0.5745, 0.2575], ["Mg", 0.6754, 0.0851, 0.4411], ["Mg", 0.911, 0.783, 0.7745], ["O", 0.3193, 0.2894, 0.7241], ["O", 0.3218, 0.8687, 0.5699], ["O", 0.8588, 0.4778, 0.2795], ["O", 0.3178, 0.4676, 0.3146], ["Mg", 0.6997, 0.5448, 0.5659], ["O", 0.161, 0.9807, 0.8316], ["Mg", 0.9659, 0.5978, 0.6312], ["O", 0.9196, 0.0155, 0.5233], ["Al", 0.5169, 0.6394, 0.5534], ["Mg", 0.7999, 0.3895, 0.4604], ["O", 0.7971, 0.2675, 0.3983], ["O", 0.0007, 0.795, 0.6078], ["Al", 0.4227, 0.2336, 0.4022], ["Al", 0.4962, 0.8858, 0.8249], ["O", 0.2033, 0.0052, 0.6593], ["Al", 0.2672, 0.5816, 0.343], ["O", 0.8819, 0.9348, 0.818], ["Mg", 0.458, 0.128, 0.5147], ["Al", 0.0871, 0.6118, 0.7346], ["Mg", 0.9086, 0.8908, 0.5774], ["O", 0.9234, 0.9631, 0.2412], ["O", 0.8528, 0.1354, 0.8793], ["O", 0.4226, 0.9152, 0.6679], ["O", 0.1147, 0.2255, 0.811], ["O", 0.8343, 0.9322, 0.3465], ["Mg", 0.3199, 0.3286, 0.7973], ["O", 0.2306, 0.6, 0.4876], ["Mg", 0.7153, 0.8919, 0.5144], ["Mg", 0.0557, 0.3705, 0.6489], ["O", 0.4994, 0.318, 0.6457], ["Mg", 0.6855, 0.7746, 0.6637], ["Mg", 0.1985, 0.2879, 0.2795], ["Mg", 0.3985, 0.4172, 0.6633], ["Mg", 0.1576, 0.8, 0.8445], ["O", 0.7582, 0.6262, 0.8143], ["O", 0.0493, 0.9729, 0.7377], ["O", 0.3196, 0.4053, 0.2195], ["O", 0.3941, 0.9827, 0.277], ["Al", 0.0034, 0.8806, 0.6736], ["O", 0.8383, 0.2235, 0.5007], ["Al", 0.3855, 0.9477, 0.4132], ["O", 0.5372, 0.0055, 0.3748], ["Mg", 0.5378, 0.9391, 0.3039], ["O", 0.5728, 0.5057, 0.8997], ["Mg", 0.3968, 0.6133, 0.7485], ["Mg", 0.5932, 0.4148, 0.8306], ["Mg", 0.6497, 0.5731, 0.7407], ["O", 0.6093, 0.185, 0.5753], ["O", 0.304, 0.0516, 0.3982], ["Mg", 0.2053, 0.9505, 0.5845], ["Al", 0.6434, 0.3023, 0.63], ["O", 0.7192, 0.1233, 0.287], ["O", 0.9536, 0.9977, 0.6419], ["Al", 0.8675, 0.0907, 0.6628], ["O", 0.0096, 0.2602, 0.3014], ["Mg", 0.0447, 0.3289, 0.7675], ["Al", 0.7617, 0.9789, 0.8399], ["Mg", 0.1982, 0.4971, 0.5568], ["O", 0.5329, 0.7224, 0.4929], ["O", 0.1531, 0.3223, 0.5128], ["Al", 0.9847, 0.1811, 0.4953], ["O", 0.6031, 0.8319, 0.8623], ["O", 0.3807, 0.0441, 0.7495], ["O", 0.2197, 0.3371, 0.6237], ["Mg", 0.8789, 0.3126, 0.2724], ["O", 0.1583, 0.7513, 0.6891], ["Al", 0.016, 0.6476, 0.287], ["O", 0.3865, 0.6565, 0.5832], ["O", 0.8805, 0.2108, 0.6129], ["O", 0.4536, 0.8035, 0.7659], ["Al", 0.3941, 0.1406, 0.2845], ["Mg", 0.9826, 0.2946, 0.3789], ["Al", 0.8938, 0.9786, 0.412], ["Al", 0.3432, 0.0599, 0.8164], ["O", 0.3912, 0.3777, 0.416], ["Mg", 0.6567, 0.4336, 0.2804], ["H", 0.3481, 0.3571, 0.1956], ["H", 0.8994, 0.9504, 0.2048], ["H", 0.534, 0.2358, 0.2053], ["H", 0.5128, 0.8128, 0.2169], ["H", 0.7066, 0.3904, 0.9056], ["H", 0.0275, 0.6156, 0.9213], ["H", 0.4776, 0.4484, 0.9115], ["H", 0.9538, 0.1764, 0.8769]]}, "definitions": "The barrier for holes is the channel's valence edge less the insulator's, and that for electrons is the insulator's conduction edge less the channel's. By our own rule, the glass's valence edge passes over one filled level for every 20 anions, which in oxides usually puts it 0.2 to 0.7 eV under the highest, and with nitrogen can put it further. Its conduction edge passes over up to as many empty levels that are spread over fewer than ten atoms.", "run_times": ["r²SCAN and HSE06 on the channel in our DFT code, 2 runs (3 to 12 atoms): 8 to 30 s each on 16 vCPUs (AMD EPYC, Intel Xeon).", "melt, quench and vibrations of the glass with PET-MAD, 6 runs (129 atoms): 3,215 to 3,412 s each on 4 vCPUs (AMD EPYC).", "r²SCAN relaxation of the glass in our DFT code, 6 runs (129 atoms): 93 to 545 s each on 16 vCPUs (AMD EPYC, Intel Xeon).", "levels of the glass in our DFT code, once with HSE06 and twice with dielectric-dependent PBE0, 6 runs (129 atoms): 276 to 616 s each on 16 vCPUs (AMD EPYC, Intel Xeon).", "melt and quench of the film with PET-MAD, 16 runs (154 atoms): 995 to 3,412 s each on 4 vCPUs (AMD EPYC, Intel Xeon).", "relaxation of the sheet on the film with PET-MAD and D3, 16 runs (190 atoms): 307 to 845 s each on 4 vCPUs (AMD EPYC, Intel Xeon).", "r²SCAN+rVV10 relaxation of the stack in our DFT code, 16 runs (190 atoms): 71 to 178 s each on 16 vCPUs (AMD EPYC, Intel Xeon)."]}